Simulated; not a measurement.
{"formula": "Ba2MgWO6", "space_group": "Fm-3m", "property": "the optical frequencies, with the atoms that move in each", "method": {"name": "lattice dynamics at Γ, starting from the crystal as relaxed in PBE+D3", "program": "our DFT code", "run_in": "PBE+D3", "as_run": ["Our DFT code calculated the vibrations at Γ by perturbation theory in PBE+D3, for the relaxed crystal."], "in_general": "The harmonic frequencies at the zone centre of the primitive cell are calculated in the ground state's own method and magnetic order, for a metal or an insulator. They leave out the longitudinal shift, anharmonicity and the rest of the zone, so they can't show that a crystal is stable. Against 15 or more crystals' measurements, r²SCAN's and HSE06's highest frequency was typically 2 or 3% off, more if soft. Our DFT code gives the force constants, or VASP the forces on displaced atoms, from which our own scripts take them. The scripts impose the crystal's symmetry and the acoustic sum rule, and find the modes."}, "notes": ["Our DFT code calculated the vibrations at Γ by perturbation theory in PBE+D3, for the relaxed crystal."], "structure": {"cell": {"a": 8.113}, "sites": [["Ba", "8c", 0.25, 0.25, 0.25], ["Mg", "4a", 0, 0, 0], ["W", "4b", 0.5, 0.5, 0.5], ["O", "24e", 0.261, 0, 0]], "relaxed_in": "PBE+D3", "starting_structure": "a measured one from the Crystallography Open Database"}, "values": {"lowest_optical_vibration_at_Γ_in_cm⁻¹": 117, "highest_vibration_at_Γ_without_the_longitudinal_shift_in_cm⁻¹": 795}, "notes_on_the_results": {"notes": ["Optical vibrations at Γ in cm⁻¹, each with the element that has the largest share of its kinetic energy: 117 (×3, 100% Ba), 124 (×3, 100% O), 130 (×3, 52% Ba), 258 (×3, 100% O), 283 (×3, 53% O), 322 (×3, 60% Mg), 425 (×3, 100% O), 552 (×2, 100% O), 586 (×3, 96% O), 795 (100% O). In a polar crystal these are the transverse frequencies.", "Each element's frequency in cm⁻¹, if one of its atoms moved in every primitive cell, all in step, with the other atoms held, as a root mean square over sites and directions: Ba 107, Mg 302, W 227 and O 422. The root mean square of all the frequencies at Γ, with the three acoustic ones as zero, is 351 cm⁻¹."]}, "run_times": {"this_calculation": ["Our DFT code, PBE+D3 DFPT Γ-point phonons with their ground state (10 atoms, 5×5×5 k-mesh): 76 s on 4 vCPUs (Intel Xeon)."]}}